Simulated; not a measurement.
{"formula": "SrS", "space_group": "Fm-3m", "property": "the optical frequencies, with the atoms that move in each", "method": {"name": "lattice dynamics at Γ, starting from the crystal as relaxed in HSEsol", "program": "our DFT code", "run_in": "HSEsol", "as_run": ["Our DFT code calculated the vibrations at Γ by perturbation theory in HSEsol, for the relaxed crystal."], "in_general": "The harmonic frequencies at the zone centre of the primitive cell are calculated in the ground state's own method and magnetic order, for a metal or an insulator. They leave out the longitudinal shift, anharmonicity and the rest of the zone, so they can't show that a crystal is stable. Against 15 or more crystals' measurements, r²SCAN's and HSE06's highest frequency was typically 2 or 3% off, more if soft. Our DFT code gives the force constants, or VASP the forces on displaced atoms, from which our own scripts take them. The scripts impose the crystal's symmetry and the acoustic sum rule, and find the modes."}, "notes": ["Our DFT code calculated the vibrations at Γ by perturbation theory in HSEsol, for the relaxed crystal."], "values": {"lowest_optical_vibration_at_Γ_in_cm⁻¹": 189, "highest_vibration_at_Γ_without_the_longitudinal_shift_in_cm⁻¹": 189}, "structure": {"cell": {"a": 5.977}, "sites": [["Sr", "4a", 0, 0, 0], ["S", "4b", 0.5, 0.5, 0.5]], "relaxed_in": "HSEsol", "starting_structure": "a measured one from the Crystallography Open Database"}, "notes_on_the_results": {"notes": ["Optical vibrations at Γ in cm⁻¹: 189 (×3). Its kinetic energy is 73% S and 27% Sr. In a polar crystal these are the transverse frequencies.", "Each element's frequency in cm⁻¹, if one of its atoms moved in every primitive cell, all in step, with the other atoms held, as a root mean square over sites and directions: Sr 98 and S 162. The root mean square of all the frequencies at Γ, with the three acoustic ones as zero, is 134 cm⁻¹."]}, "run_times": {"this_calculation": ["Our DFT code, HSEsol DFPT Γ-point phonons with their ground state (2 atoms, 6×6×6 k-mesh): 13 s on 16 vCPUs (Intel Xeon)."]}}